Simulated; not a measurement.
{"formula": "AlP", "crystal": "AlP", "space_group": "F-43m", "property": "how much a point defect lowers the lattice thermal conductivity", "of": {"defect": "Zn between the atoms", "charge": 2, "unpaired_electrons": 0, "masses_amu": {"Zn": 65.4}, "1e20_per_cm3_as_percent_of_the_atoms": 0.2}, "series": ["Defects between the atoms in AlP, at a charge of +2, as scatterers of heat", "Zn between the atoms in AlP, at each charge, as a scatterer of heat", "Zn between the atoms in different crystals, at a charge of +2, as a scatterer of heat"], "method": {"programs": "VASP 6.6.1 for the forces, phono3py 4.13 for three-phonon scattering and the Boltzmann equation, FourPhonon 1.3 for four-phonon scattering, and our own scripts for the sum over the three lowest branches, isotope scattering (by Tamura's formula), relaxations, force constants and T-matrix", "steps": ["The defect's spin and starting structure were taken from a separate search of ours in VASP, among several structures.", "It was relaxed in r²SCAN in supercells of 64 and 216 sites, and from r²SCAN's structure in HSE06 and in PBEsol in 64, each at that method's own lattice constants, in a uniform background charge. Since one k-point can distort a defect in the small supercell, r²SCAN relaxed it there with 4 symmetric ones, and the force that one alone then leaves was taken out of the other two methods' relaxations. Its distances and stretching constants are given for the large supercell in r²SCAN, and for the small one in the other two.", "In each of those, force constants were calculated for the guest and its first neighbours, and for any far-moved or spin-bearing atoms and their neighbours, by moves of ±0.02 Å, with symmetry used for equivalent atoms. HSE06 and PBEsol take the change from the small supercell to the large one from r²SCAN. Further out, to about 11 Å, the change in the force constants comes from the defect's strain and the pure crystal's third-order constants.", "Each phonon's rate of scattering is the T-matrix's, which holds to all orders for one defect in an endless crystal (after Mingo and others, 2010). It's averaged over the defect's orientations, multiplied by the concentration, and added to the phonon's other rates. A rate that is given for a frequency is a weighted mean over the phonons within about 12% of it, each scaled to it as the fourth power (or within about 20% and as the square, for the pure crystal's). So near a sharp resonance it can be far from the rate at that very frequency. Mass and bonds interfere, so their separate parts don't add up to the whole. A resonance here is a frequency at which one scattering channel's phase shift rises through an odd multiple of π/2, where that channel scatters as strongly as it can. It may be sharp or very broad, and is counted only if the shift goes on by at least 0.1π before it falls back. The shifts are found with the crystal's spectrum smoothed over about 0.2% of its highest frequency, so a resonance that needs a sharper feature of that spectrum, such as a flat band's edge, isn't counted. In 200 tests on coarser grids of frequencies and wavevectors, 96% gave the same result within 3%. In the others the lowest resonance moved by up to 60%, or was found on only one grid.", "The pure crystal was relaxed in each method, at 0 K and with no thermal expansion. HSE06's was relaxed in r²SCAN with the hybrid's change in the forces and stress added, as found in a supercell of 64 atoms.", "Its harmonic force constants come from moving each atom by ±0.02 Å, in r²SCAN in a supercell of 216 atoms. HSE06's and PBEsol's are those, plus the method's own difference from r²SCAN in 64 atoms. Each supercell has one k-point, away from Γ, and a cutoff of 420 eV. The dipoles' long-range part has VASP's Born charges in PBEsol, and the electronic permittivity in r²SCAN from our DFT code. It's multiplied by 1.00 in HSE06 and 0.90 in PBEsol, as fitted to their distant force constants.", "Its third- and fourth-order constants were fitted to the forces in small, randomly shaken supercells, in r²SCAN and in PBEsol. HSE06 has no fit of its own. It takes r²SCAN's, with the third order multiplied by 1.00, the ratio of the two methods' cubic forces in one shaken supercell.", "The conductivity is the lattice's alone, with three-phonon, four-phonon and natural isotope scattering, and is a mean over directions unless one is named. Relaxation times were summed over a mesh of 29,791 wavevectors, except in the three lowest branches, which our own script summed over 6,000 distinct ones that crowd towards Γ. There the three- and four-phonon rates are interpolated, with the three-phonon ones near Γ calculated on meshes two and four times as fine. For longer waves than were calculated, both are taken to fall as the square of the frequency. What the full solution of the Boltzmann equation adds to the relaxation times' result was taken from a mesh of 9,261 wavevectors, and the tunnelling between branches was added."], "known_error": "This method missed our pass mark against measurements at 300 K. For 11 impurities that give few free carriers, r²SCAN's added thermal resistivity is typically off by a factor of 1.6, either way, where the mark was 1.5. The worst three are off by 2.5 to 3, and the conductivity itself typically by 22%. Of 21 pairs of their samples that differ clearly, 15 are in the right order. A twelfth impurity gave no result. No interstitial is in that check. It's much worse for dopants that give free carriers. For five in Si, 3C-SiC and GaN, the measured added resistivity is typically four times r²SCAN's, and can be far more, probably because the carriers' own scattering is left out. So these values aren't those of a crystal with that many free carriers. The change in the force constants is cut off beyond the nearest atoms, in every method alike. Against r²SCAN's own forces for a frozen sound wave, on ten dopants, that put the bonds' part of the scattering off by about 10% in the middle of the acoustic band, and by a typical factor of 1.5 (2.7 at worst) at the lowest frequencies tested, either way. Against published calculations of 12 defects, r²SCAN's added resistivity is within 40% for nine. For three shallow dopants it's about two to four times smaller than theirs, which we haven't explained."}, "results": {"r²SCAN": {"mean_conductivity_at_300_K_without_free_carriers_W_per_m_K": {"pure": 107, "1e17 per cm³": 107, "1e18 per cm³": 105, "1e19 per cm³": 87.5, "1e20 per cm³": 45.3, "1e21 per cm³": 17.4}, "defects_per_cm3_that_lower_it_by": {"a tenth": 4.5e+18, "half": 6.4e+19}, "with_1e20_defects_per_cm3": {"fall_at_300_K_percent": 58, "added_thermal_resistivity_at_300_K_m_K_per_kW": 13, "conductivity_at_300_K_with_part_of_the_scattering_W_per_m_K": {"the change of the bonds alone, as if the guest had no mass": 73.7}, "other_conductivities_W_per_m_K": {"at 200 K": {"pure": 195, "with_defects": 64.3}, "at 400 K": {"pure": 73.8, "with_defects": 36.2}, "at 600 K": {"pure": 44.3, "with_defects": 26.3}, "with boundaries that limit free paths to 20 nm, at 300 K": {"pure": 14.5, "with_defects": 9.88}, "with boundaries that limit free paths to 100 nm, at 300 K": {"pure": 37.5, "with_defects": 18.2}, "with boundaries that limit free paths to 1000 nm, at 300 K": {"pure": 76.3, "with_defects": 29.2}}, "below_which_half_of_the_heat_is_carried_by_relaxation_times_at_300_K": {"frequency_THz": {"pure": 3.4}, "free_path_nm": {"pure": 190}}, "mean_scattering_rates_of_phonons_at_300_K_per_ns": {"1 THz": {"by_the_defects": 0.25, "by_their_bonds_alone": 0.013, "in_the_pure_crystal": 2.7}, "1.5 THz": {"by_the_defects": 1.8, "by_their_bonds_alone": 0.093, "in_the_pure_crystal": 5.5}, "2 THz": {"by_the_defects": 9.7, "by_their_bonds_alone": 0.46, "in_the_pure_crystal": 6.9}, "3 THz": {"by_the_defects": 200, "by_their_bonds_alone": 8.9, "in_the_pure_crystal": 25}, "4 THz": {"by_the_defects": 120, "by_their_bonds_alone": 52, "in_the_pure_crystal": 40}, "6 THz": {"by_the_defects": 120, "by_their_bonds_alone": 79, "in_the_pure_crystal": 56}}}, "lowest_resonance": {"frequency_THz": 3.1}, "the_guest's_neighbours": [{"to": "4 P", "distance_Å": 2.39, "stretching_constant_eV_per_Å2": 3.8}, {"to": "6 Al", "distance_Å": 2.86, "stretching_constant_eV_per_Å2": 1.8}], "principal_stiffnesses_against_moving_that_atom_alone_eV_per_Å2": {"Zn": [6.3, 6.3, 6.3]}}, "HSE06": {"mean_conductivity_at_300_K_without_free_carriers_W_per_m_K": {"pure": 107, "1e17 per cm³": 107, "1e18 per cm³": 104, "1e19 per cm³": 86.9, "1e20 per cm³": 45.1, "1e21 per cm³": 17.5}, "defects_per_cm3_that_lower_it_by": {"a tenth": 4.5e+18, "half": 6.3e+19}, "with_1e20_defects_per_cm3": {"fall_at_300_K_percent": 58, "added_thermal_resistivity_at_300_K_m_K_per_kW": 13, "conductivity_at_300_K_with_part_of_the_scattering_W_per_m_K": {"the change of the bonds alone, as if the guest had no mass": 72.5}, "other_conductivities_W_per_m_K": {"at 200 K": {"pure": 194, "with_defects": 64.1}, "at 400 K": {"pure": 73.2, "with_defects": 36.0}, "at 600 K": {"pure": 44.3, "with_defects": 26.1}, "with boundaries that limit free paths to 20 nm, at 300 K": {"pure": 14.3, "with_defects": 9.66}, "with boundaries that limit free paths to 100 nm, at 300 K": {"pure": 36.7, "with_defects": 17.7}, "with boundaries that limit free paths to 1000 nm, at 300 K": {"pure": 75.0, "with_defects": 28.6}}, "below_which_half_of_the_heat_is_carried_by_relaxation_times_at_300_K": {"frequency_THz": {"pure": 3.2}, "free_path_nm": {"pure": 220}}, "mean_scattering_rates_of_phonons_at_300_K_per_ns": {"1 THz": {"by_the_defects": 0.25, "by_their_bonds_alone": 0.014, "in_the_pure_crystal": 2.7}, "1.5 THz": {"by_the_defects": 1.8, "by_their_bonds_alone": 0.1, "in_the_pure_crystal": 5.5}, "2 THz": {"by_the_defects": 9.7, "by_their_bonds_alone": 0.52, "in_the_pure_crystal": 6.8}, "3 THz": {"by_the_defects": 180, "by_their_bonds_alone": 11, "in_the_pure_crystal": 24}, "4 THz": {"by_the_defects": 130, "by_their_bonds_alone": 61, "in_the_pure_crystal": 42}, "6 THz": {"by_the_defects": 140, "by_their_bonds_alone": 96, "in_the_pure_crystal": 55}}}, "lowest_resonance": {"frequency_THz": 3.1}, "the_guest's_neighbours": [{"to": "4 P", "distance_Å": 2.39, "stretching_constant_eV_per_Å2": 4.0}, {"to": "6 Al", "distance_Å": 2.85, "stretching_constant_eV_per_Å2": 2.0}], "principal_stiffnesses_against_moving_that_atom_alone_eV_per_Å2": {"Zn": [6.7, 6.7, 6.7]}}, "PBEsol": {"mean_conductivity_at_300_K_without_free_carriers_W_per_m_K": {"pure": 84.3, "1e17 per cm³": 84.1, "1e18 per cm³": 82.3, "1e19 per cm³": 70.3, "1e20 per cm³": 39.8, "1e21 per cm³": 16.2}, "defects_per_cm3_that_lower_it_by": {"a tenth": 5.1e+18, "half": 8.5e+19}, "with_1e20_defects_per_cm3": {"fall_at_300_K_percent": 53, "added_thermal_resistivity_at_300_K_m_K_per_kW": 13, "conductivity_at_300_K_with_part_of_the_scattering_W_per_m_K": {"the change of the bonds alone, as if the guest had no mass": 62.7}, "other_conductivities_W_per_m_K": {"at 200 K": {"pure": 153, "with_defects": 57.5}, "at 400 K": {"pure": 57.6, "with_defects": 31.2}, "at 600 K": {"pure": 34.6, "with_defects": 22.1}, "with boundaries that limit free paths to 20 nm, at 300 K": {"pure": 12.0, "with_defects": 8.47}, "with boundaries that limit free paths to 100 nm, at 300 K": {"pure": 28.6, "with_defects": 15.3}, "with boundaries that limit free paths to 1000 nm, at 300 K": {"pure": 57.2, "with_defects": 24.9}}, "below_which_half_of_the_heat_is_carried_by_relaxation_times_at_300_K": {"frequency_THz": {"pure": 2.6}, "free_path_nm": {"pure": 310}}, "mean_scattering_rates_of_phonons_at_300_K_per_ns": {"1 THz": {"by_the_defects": 0.32, "by_their_bonds_alone": 0.017, "in_the_pure_crystal": 3.0}, "1.5 THz": {"by_the_defects": 2.4, "by_their_bonds_alone": 0.14, "in_the_pure_crystal": 6.0}, "2 THz": {"by_the_defects": 15, "by_their_bonds_alone": 0.81, "in_the_pure_crystal": 7.8}, "3 THz": {"by_the_defects": 150, "by_their_bonds_alone": 33, "in_the_pure_crystal": 37}, "4 THz": {"by_the_defects": 110, "by_their_bonds_alone": 77, "in_the_pure_crystal": 71}, "6 THz": {"by_the_defects": 160, "by_their_bonds_alone": 120, "in_the_pure_crystal": 87}}}, "lowest_resonance": {"frequency_THz": 5.3}, "the_guest's_neighbours": [{"to": "4 P", "distance_Å": 2.39, "stretching_constant_eV_per_Å2": 3.8}, {"to": "6 Al", "distance_Å": 2.84, "stretching_constant_eV_per_Å2": 1.8}], "principal_stiffnesses_against_moving_that_atom_alone_eV_per_Å2": {"Zn": [6.3, 6.3, 6.3]}}}, "agreement": "At 300 K, 1e20 of these defects per cm³ lower the mean conductivity by 58% in r²SCAN, 58% in HSE06 and 53% in PBEsol. So the methods agree closely on the added resistivity, whose largest value is 1.04 times the smallest. The lowest resonance is at 3.1 THz in r²SCAN, 3.1 THz in HSE06 and 5.3 THz in PBEsol.", "structure": {"host": {"cell_in_Å": {"r²SCAN": {"a": 5.473}, "HSE06": {"a": 5.47}, "PBEsol": {"a": 5.471}}, "sites_in_r²SCAN": [["Al", "4a", 0.0, 0.0, 0.0], ["P", "4c", 0.25, 0.25, 0.25]], "starting_structure": "a measured one from the Crystallography Open Database"}, "the_guest's_place_in_r²SCAN_as_fractions_of_the_cell": [0.0, 0.0, 0.5], "nearby_atoms_in_r²SCAN_in_Å_from_the_guest_with_x_along_a_and_y_in_the_plane_of_a_and_b": [["Zn", 0.0, 0.0, 0.0], ["P", 1.38, 1.38, -1.38], ["P", -1.38, 1.38, 1.38], ["P", 1.37, -1.38, 1.38], ["P", -1.38, -1.38, -1.37], ["Al", 0.0, 0.0, 2.86], ["Al", -2.86, 0.0, 0.0], ["Al", 0.0, 2.86, 0.0], ["Al", 0.0, -2.86, 0.0], ["Al", 2.86, 0.0, 0.0], ["Al", 0.0, 0.0, -2.86]]}, "notes": {"on all the methods": ["These values are for this defect alone, spread at random, with no clusters or precipitates. The higher concentrations may be far more than the crystal can dissolve.", "A charged defect comes with free carriers or with other defects that balance its charge, and their own scattering is left out, as is any heat that carriers conduct. For a shallow dopant, the free carriers can scatter more than the dopant does.", "The charge's pull on the ions is included only within the supercell. In 16 tests in r²SCAN, carrying it on to 11 Å by Coulomb's law typically raised the added resistivity by about 10% (from −4 to +21%), so it's probably a little low here, unless other charges screen that pull. The rates at the lowest frequencies typically rose by half, and at most nearly threefold, while some others fell. In 56 more tests it moved the lowest resonance by over 10% in about a tenth, and at most by a factor of two.", "Spin–orbit coupling is left out.", "In r²SCAN, the added resistivity at 1e20 per cm³ changes by 0.16% without the finest mesh of wavevectors, by relaxation times.", "The pure crystal's own force constants and scattering rates were calculated once beforehand, in 86 core-hours, which the runs below leave out.", "VASP prints its BRMIX warning once in a charged cell's first, rough run, since that starts from neutral atoms' density. That one is harmless."]}, "run_times": ["r²SCAN relaxation in VASP, 2 runs (65 to 217 atoms): 861 to 1,608 s each on 32 vCPUs (Intel Xeon).", "r²SCAN relaxation in VASP (65 atoms): 150 s on 16 vCPUs (AMD EPYC).", "r²SCAN force constants in VASP (65 atoms): 371 s on 16 vCPUs (AMD EPYC).", "the change in the force constants, and the supercell's stability, 4 runs: 2 s each on 4 vCPUs (AMD EPYC, Intel Xeon).", "r²SCAN force constants in VASP, 3 runs (217 atoms): 1,144 to 1,388 s each on 32 vCPUs (Intel Xeon).", "the T-matrix, and the Boltzmann equation in phono3py, 3 runs: 317 to 441 s each on 16 vCPUs (AMD EPYC, Intel Xeon).", "the scattering's phase shifts, for any resonances, 3 runs: 80 to 91 s each on 16 vCPUs (AMD EPYC).", "HSE06 relaxation in VASP (65 atoms): 256 s on 16 vCPUs (AMD EPYC).", "HSE06 force constants in VASP (65 atoms): 1,638 s on 16 vCPUs (Intel Xeon).", "PBEsol relaxation in VASP (65 atoms): 42 s on 16 vCPUs (AMD EPYC).", "PBEsol force constants in VASP (65 atoms): 176 s on 16 vCPUs (AMD EPYC)."]}